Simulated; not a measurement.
{"formula": "SrLa2Co3O9", "space_group": "P-1", "property": "orbital make-up of the electronic states", "method": {"name": "r²SCAN+U (U = 2.3 eV on Co), with Löwdin's projections of the states", "program": "our DFT code", "known_error": "In our tests on eleven compounds of Cr to Ni, VASP's U, which acts on other orbitals than our DFT code's, gave the d states 1 to 9 points more of the valence edge, in one made the lowest empty state another band's, and moved the d states' centre up by up to 0.4 eV and the anion's p down by up to 0.6 in the five where those were compared, while another choice of orbitals often changes a share by 10 to 60% of itself."}, "notes": ["Our DFT code projects the states on free atoms' orbitals, made orthogonal by Löwdin's method, and our own script averages over energy, so counts and shares are approximate.", "A shell's centre is the mean energy of the middle 80% of its filled states, over all its element's atoms, and its marks are the means around their 10% and 90% points. Its count includes its share of the bonds, so a formally empty shell has one too.", "What a shell has below the lowest energy that is counted, as in the 2s bands of N, O and F, is left out, so its count can be short.", "Energies are from the valence-band top, and states are counted down to −12 eV. A shell may have gaps between its marks, so its centre is a mean and needn't be a level. Weight in a distant band can pull a mark far out, and the centre too.", "The U lowers the filled states of the shell that it acts on and raises the empty ones, so these figures depend on its size.", "The shares of the highest filled and the lowest empty state are means over any states that are degenerate with them. Those within 0.3 eV can differ, since a flatter band nearby can outweigh that state.", "The rest of the states lies in shells that aren't named, such as most elements' outer s, or in no orbital, as between the atoms. Most metals' empty p shells aren't projected on, so their neighbours' counts and shares take in part of that weight.", "The empty d shell of Sr is projected on for the shares, and not for the counts.", "The d shells of Sr and La are wide enough to take in part of the neighbours' states, so their weight in the filled states can be too high.", "The f shell of La is empty in the free atom, so its count is mixed in from other states, and its weight in the filled states depends much on the projection.", "The remaining notes are on the crystal's structure and ground state.", "In our tests on oxides, the gap in r²SCAN with a U missed measured ones by 0.5 eV on average, and was about as often too wide as too narrow.", "r²SCAN+U can choose the wrong magnetic order, or give one to a crystal that really has none.", "With a U, an order of the d orbitals can distort a crystal far more than it really does."], "caution": "The crystal's structure or ground state is in some doubt; see the notes after the results.", "values": {"filled_shells": {"La 5d": {"electrons_per_atom": 1.1, "centre_eV": -3.08, "lower_mark_eV": -5.4, "upper_mark_eV": -1.2}, "La 4f": {"electrons_per_atom": 0.2, "centre_eV": -2.15, "lower_mark_eV": -4.8, "upper_mark_eV": -0.8}, "Co 3d": {"electrons_per_atom": 6.9, "centre_eV": -4.26, "lower_mark_eV": -7.0, "upper_mark_eV": -1.0}, "O 2p": {"electrons_per_atom": 5.0, "centre_eV": -2.72, "lower_mark_eV": -5.5, "upper_mark_eV": -0.8}}, "shares_within_0.3_eV_of_the_valence_band_top_percent": {"O 2p": 79, "Co 3d": 17, "La 5d": 1, "the rest": 3}, "shares_within_0.3_eV_of_the_conduction_band_bottom_percent": {"O 2p": 46, "Co 3d": 44, "La 4f": 1, "the rest": 9}, "shares_of_the_highest_filled_state_percent": {"O 2p": 80, "Co 3d": 17, "the rest": 2}, "shares_of_the_lowest_empty_state_percent": {"Co 3d": 46, "O 2p": 43, "the rest": 11}, "other_spins_edge_below_the_valence_band_top_eV": 0.39, "other_spins_edge_above_the_conduction_band_bottom_eV": 0.35, "top_and_bottom_have_opposite_spins": false}, "structure": {"cell": {"a": 5.428, "b": 5.458, "c": 13.2, "alpha": 89.03, "beta": 88.75, "gamma": 60.77}, "sites": [["Sr", "2i", 0.0022, 0.0016, 0.2469], ["La", "2i", 0.3323, 0.3342, 0.5863], ["La", "2i", 0.3341, 0.3343, 0.0835], ["Co", "1a", 0, 0, 0], ["Co", "1b", 0, 0, 0.5], ["Co", "2i", 0.3341, 0.3334, 0.3337], ["Co", "2i", 0.3351, 0.3307, 0.8339], ["O", "2i", 0.0133, 0.4593, 0.2548], ["O", "2i", 0.1219, 0.2143, 0.9154], ["O", "2i", 0.1318, 0.6471, 0.4192], ["O", "2i", 0.2098, 0.1204, 0.4198], ["O", "2i", 0.219, 0.6624, 0.9229], ["O", "2i", 0.3298, 0.8921, 0.0806], ["O", "2i", 0.3494, 0.7791, 0.582], ["O", "2i", 0.4685, 0.5408, 0.2515], ["O", "2i", 0.4681, 0.9847, 0.7455]], "relaxed_in": "r²SCAN+U (U = 2.3 eV on Co)", "starting_structure": "a calculated one from the Materials Project"}, "ground_state": {"method": "r²SCAN+U", "program": "our DFT code", "energy_above_hull_meV_per_atom": 10, "magnetic_order": "ferromagnetic", "kind_of_order_is_decided_in_this_method": false}, "notes_on_the_results": {"notes": ["The remaining notes are on the crystal's structure and ground state.", "The crystal's relaxation began in space group C2/m with 30 atoms in the primitive cell, and didn't keep that symmetry.", "The electrons with a U may settle in several states, and this is the lowest that a search found in this cell."]}, "run_times": {"this_property": ["Our DFT code, r²SCAN+U single point with density of states, 2 runs (60 atoms, 108 k-points, 432-point k-mesh for the density of states, spin-polarised): 15 to 35 min each on 32 vCPUs.", "Of these, the runs added for the analysis of the shells (methods run: r²SCAN+U) used 19 vCPU-hours.", "Of these, the runs added for the analysis of the band edges (methods run: r²SCAN+U) used 8.2 vCPU-hours.", "A calculation may also rest on runs that weren't added for it."]}}